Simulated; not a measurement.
{"formula": "Na3Y3PdO8", "space_group": "R-3m", "property": "Bader charges", "method": {"name": "r²SCAN, with Bader's analysis of the density", "program": "our DFT code", "known_error": "In our tests on over 100 crystals, our DFT code's and VASP's mean charges of an element differed by 0.01 e in the median, and by about 0.3 e at most, in perchlorates, where our DFT code's match a calculation with all the electrons."}, "notes": ["Sites are numbered by element in the order of the structure's list, and are given only where an element's atoms differ by 0.05 e or more.", "A Bader charge is not an oxidation state: in a salt it's usually smaller, and in an alloy it also counts how the atoms share the space.", "Our own script averages the atoms' charges, and gives any maximum of the density on a bond between two like atoms of a non-metal or metalloid to those atoms.", "The remaining notes are on the crystal's structure and ground state.", "In our tests on compounds of Rh, Ir, Pd, Pt or Au with oxygen or a halogen, the gap in r²SCAN was typically 30 to 50% narrower than HSE06's, which may itself be too wide."], "structure": {"cell": {"a": 6.651, "c": 16.343}, "sites": [["Na", "9d", 0.5, 0, 0.5], ["Y", "9e", 0.5, 0, 0], ["Pd", "3a", 0, 0, 0], ["O", "6c", 0, 0, 0.2631], ["O", "18h", 0.152, 0.848, 0.0676]], "relaxed_in": "r²SCAN", "starting_structure": "a calculated one from the Alexandria database"}, "values": {"mean_charges_e": {"Na": 0.87, "Y": 2.17, "Pd": 1.38, "O": -1.31}, "charges_of_unlike_sites_e": {"O1": -1.49, "O2": -1.26}, "mean_basin_volumes_Å3": {"Na": 8.4, "Y": 12.7, "Pd": 11.8, "O": 16.5}}, "ground_state": {"method": "r²SCAN", "program": "our DFT code", "energy_above_hull_meV_per_atom": 68, "magnetic_order": "none"}, "run_times": {"this_property": ["Our DFT code, r²SCAN single point with Bader charges (15 atoms, 6×6×6 k-mesh): 24 s on 4 vCPUs (Intel Xeon)."]}}